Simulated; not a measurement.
{"formula": "N2TeS2", "space_group": "C2/m", "property": "band gap", "method": {"name": "HSE06, without phonons or spin–orbit coupling, but for the values that name the coupling", "program": "dft", "known_error": "In our tests on 150 semiconductors to which it gave 1 to 4 eV, HSE06 missed the measured gap by 0.3 eV on average, and was up to about 1 eV too narrow in ionic ones."}, "notes": ["HSE06's band edges were sought on its k-mesh, at points where the ground state's bands lie at or near their edges, and where its own levels pointed to a narrower gap. So a place that symmetry doesn't fix is usually taken from those bands, and is only rough.", "The change that spin–orbit coupling makes to the gap is from HSE06 made self-consistent with it.", "In our tests on 16 gaps under 4 eV, HSE06 with the coupling was 0.2 eV narrower than measured on average, and it can be 1 eV narrower in an ionic crystal.", "Coordinates of k are in the reciprocal axes of the conventional cell."], "values": {"band_gap_eV": 1.08, "gap_type": "indirect", "valence_top_at": "near k = (0.33, 0.1, 0.2)", "conduction_bottom_at": "zone-boundary point k = (0, 0, 0.5)", "least_direct_gap_eV": 1.8, "least_direct_gap_at": "zone-boundary point k = (0, 0, 0.5)", "band_gap_with_spin_orbit_eV": 0.98, "least_direct_gap_with_spin_orbit_eV": 1.7}, "structure": {"cell": {"a": 6.567, "b": 3.785, "c": 10.066, "beta": 109.91}, "sites": [["N", "4i", 0.4575, 0, 0.5382], ["Te", "2a", 0, 0, 0], ["S", "4i", 0.248, 0, 0.8368]], "relaxed_in": "r²SCAN+rVV10", "starting_structure": "a calculated one from the Alexandria database"}, "ground_state": {"method": "r²SCAN+rVV10", "program": "dft", "energy_above_hull_meV_per_atom": 68, "band_gap_eV": 0.76, "band_gap_with_spin_orbit_eV": 0.67, "magnetic_order": "none"}, "run_times": {"this_property": ["HSE06 single point with band energies, 2 runs (5 atoms): 8 s (50 k-points, bands at 1 k-point) and 12 s (120 k-points, bands at 6 k-points) on 16 vCPUs (AMD EPYC).", "HSE06+SOC single point with band energies (5 atoms, 50 k-points, bands at 1 k-point): 24 s on 16 vCPUs (AMD EPYC).", "Together these used 12 vCPU-minutes."]}}